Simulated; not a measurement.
{"formula": "BaAuGa2", "space_group": "R-3m", "property": "plasma frequency and Fermi velocity", "method": {"name": "r²SCAN", "program": "The DFT code and BoltzTraP2 26.3.1", "known_error": "In our tests on 28 metals, its plasma frequencies missed the measured ones by 13% in the median and were mostly too high, most of all in the magnets Fe and FeSn, at 1.7 and 2.6 times the measured."}, "notes": ["BoltzTraP2 interpolated the bands from 1794 irreducible k-points. The sums over the Fermi surface are at 300 K, without spin–orbit coupling. The plasma frequency is Drude's, unscreened. All electrons are taken to have one mean free path λ, which isn't calculated. Correlations that make electrons heavier are left out."], "structure": {"cell": {"a": 4.412, "c": 18.17}, "sites": [["Ba", "3a", 0, 0, 0], ["Au", "3b", 0, 0, 0.5], ["Ga", "6c", 0, 0, 0.2072]], "relaxed_in": "r²SCAN", "starting_structure": "a calculated one from the Alexandria database"}, "values": {"plasma_frequency_eV": 4.57, "rms_fermi_velocity_1e5_m_per_s": 5.48, "resistivity_times_mean_free_path_1e-16_ohm_m2": 14.6, "lowest_plasma_frequency_eV": 3.04, "highest_plasma_frequency_eV": 5.17, "resistivity_times_mean_free_path_along_best_axis_1e-16_ohm_m2": 12.3, "resistivity_times_mean_free_path_along_worst_axis_1e-16_ohm_m2": 23.2}, "ground_state": {"method": "r²SCAN", "program": "dft", "energy_above_hull_meV_per_atom": 98, "magnetic_order": "none"}, "notes_on_the_results": {"notes": ["The plasma frequency is 5.17 eV in the ab plane and 3.04 along c, with a root mean square of 4.57. On their own k-mesh, these sums have 0.68 states per eV and atom at the Fermi level.", "The resistivity times λ is 12.3 × 10⁻¹⁶ Ω m² in the ab plane and 23.2 along c, with a harmonic mean of 14.6."]}, "run_times": {"this_property": ["r²SCAN single point with band energies, 6 runs (4 atoms, 500 k-points): from 18 s (bands at 98 k-points) to 29 s (bands at 320 k-points) on 4 vCPUs (Intel Xeon), summing to 2.2 min.", "r²SCAN single point with band energies (4 atoms, 500 k-points, bands at 1,794 k-points): 15 s on 16 vCPUs (Intel Xeon).", "BoltzTraP2, band interpolation and Boltzmann transport, 4 runs (4 atoms, 4 bands): from 7 s (517 irreducible k-points) to 27 s (1,794 irreducible k-points) on 4 vCPUs (AMD EPYC), summing to 55 s.", "Together these used 16 vCPU-minutes."]}}